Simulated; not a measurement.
{"formula": "NiFe2O4", "space_group": "P4_122", "property": "relaxed structure and formation energy", "method": {"name": "r²SCAN+U (U = 2.4 eV on Ni and 2.5 eV on Fe)", "program": "dft", "known_error": "On oxides and halides with a U in our tests, it missed measured formation enthalpies by 0.03 eV per atom and volumes by 1% on average. Its competing phases and elements may have used any of our builds. Put on one zero, their energies agreed within 0.13 meV per atom in nine of ten, but about one magnetic run in fifty ended in another state."}, "notes": ["A learned potential took the relaxation's first steps, and DFT finished it. No distortion of lower symmetry was looked for, except any that an order of spins or orbitals brings, so the crystal may be unstable against one.", "The hull is built from a list of measured and predicted phases of these elements, in the same method. Most of those were relaxed by a learned potential and then loosely by DFT, which in a few left the potential's cell as it was.", "The energies of the metals with a U, and of O₂, F₂ and Cl₂, each have a shift that is fitted to measured formation enthalpies.", "A label such as Fe1 counts that element's sites, in the structure's order.", "The formation energy is relative to Ni's fitted energy, Fe's fitted energy and O₂'s fitted energy.", "In our tests on oxides, the gap in r²SCAN with a U missed measured ones by 0.5 eV on average, and was about as often too wide as too narrow.", "r²SCAN+U can choose the wrong magnetic order, or give one to a crystal that really has none."], "values": {"formation_energy_eV_per_atom": -1.601, "energy_above_hull_meV_per_atom": 0, "band_gap_eV": 2.07, "gap_is_direct": false, "least_direct_gap_eV": 2.46, "density_g_per_cm3": 5.34, "volume_Å3_per_atom": 10.42, "magnetic_order": "ferrimagnetic", "kind_of_order_is_decided_in_this_method": true, "net_moment_μB_per_formula_unit": 2.0, "dimensions_of_bonding": 3, "is_polar": false, "nearest_neighbours_Å": {"Fe–O": 1.88, "Ni–O": 2.05}, "neighbours": {"Ni": "6 O (2 at 2.05, 2 at 2.07 and 2 at 2.08 Å) [NiO₆ octahedron, angles 86 to 94°]", "Fe1": "6 O (2 at 1.99, 2 at 2.02 and 2 at 2.05 Å) [FeO₆ octahedron, angles 85 to 94°]", "Fe2": "4 O (2 at 1.88 and 2 at 1.90 Å) [FeO₄ tetrahedron]", "O1": "2 Fe at 1.88 and 1.99 Å and 2 Ni at 2.05 and 2.07 Å", "O2": "3 Fe (1 at 1.90, 1 at 2.02 and 1 at 2.05 Å) and 1 Ni at 2.08 Å"}, "shortest_distances_of_other_pairs_Å": {"Ni–Fe": 2.94, "Ni–Ni": 2.94, "Fe–Fe": 3.0}, "lowest_mixture_of_other_formulas": [{"formula": "Fe2O3", "space_group": "R-3c", "share_of_atoms": 0.714, "formation_energy_eV_per_atom": -1.703, "structure_is_from": "the Materials Project"}, {"formula": "NiO", "space_group": "Fm-3m", "share_of_atoms": 0.286, "formation_energy_eV_per_atom": -1.234, "structure_is_from": "the Materials Project"}], "energy_above_that_mixture_meV_per_atom": -32}, "measured": ["Measured on NiFe2O4 (spinel, Fd-3m): density 5.38 g/cm³ (298 K).", "Measured on NiFe2O4 (spinel, Fd-3m): density 5.268 g/cm³.", "Measured on NiFe2O4 (Fd-3m): density 5.34 g/cm³.", "Measured on NiFe2O4 (cubic, Fd-3m): formation enthalpy -1077 kJ/mol.", "Measured on NiFe2O4 (Fd-3m): formation enthalpy -1081.1 kJ/mol.", "Measured on NiFe2O4 (alloy, Fd-3m): formation enthalpy -1071 kJ/mol (298.15 K, assessed experimental thermochemistry).", "Measured on NiFe2O4 (inverse spinel, Fd-3m): saturation moment per atom 0.329 μB (0 K).", "Measured on NiFe2O4 (spinel, Fd-3m): saturation moment per atom 0.329 μB (low temperature).", "Measured on NiFe2O4 (spinel, Fd-3m): saturation moment per atom 0.3341 μB (10 K, magnetic hysteresis loops)."], "structure": {"cell": {"a": 5.909, "c": 8.357}, "sites": [["Ni", "4a", 0, 0.2478, 0], ["Fe", "4b", 0.5, 0.2424, 0], ["Fe", "4c", 0.2503, 0.2503, 0.375], ["O", "8d", 0.0118, 0.2548, 0.753], ["O", "8d", 0.2555, 0.4889, 0.9916]], "relaxed_in": "r²SCAN+U (U = 2.4 eV on Ni and 2.5 eV on Fe)", "before_relaxation": {"source": "a calculated one from the Open Quantum Materials Database", "space_group": "P4_122", "cell": {"a": 5.924, "c": 8.371}, "sites": [["Ni", "4a", 0, 0.2451, 0], ["Fe", "4b", 0.5, 0.2414, 0], ["Fe", "4c", 0.2515, 0.2515, 0.375], ["O", "8d", 0.011, 0.2538, 0.7536], ["O", "8d", 0.2543, 0.485, 0.9915]]}}, "notes_on_the_results": {"notes": ["Through its 6 O, Ni shares edges with 2 Ni and 4 Fe, and corners with 6 Fe. Through its 6 O, Fe1 shares edges with 4 Ni and 2 Fe, and corners with 6 Fe (Fe–O–Fe 124 to 125°). Through its 4 O, Fe2 shares corners with 6 Ni and 6 Fe (Fe–O–Fe 124 to 125°).", "Another structure of this formula, one from the Materials Project in space group Imma, lies 3 meV per atom above the crystal, which counts as a tie, and has nearly the same volume.", "Occupations of the d shells' natural orbitals, out of 1 for each spin, with U = 2.5 eV on Fe and 2.4 eV on Ni: Ni, majority 1.00 × 3, 0.99 × 2 and minority 1.00, 0.99 × 2, 0.16 × 2; Fe1, majority 1.00 × 3, 0.99 × 2 and minority 0.28 × 2, 0.09 × 2, 0.08; Fe2, majority 0.99 × 5 and minority 0.22, 0.21 × 2, 0.13 × 2.", "The band gap runs from the top of the valence bands at Γ in the majority spin to the bottom of the conduction bands at Γ in the other. The least direct gap within one spin lies at Γ."]}, "run_times": {"relaxation_and_ground_state": ["The learned potential PET-OMat, first guess at the structure, which DFT may not use (28 atoms): 11 s on 4 vCPUs (AMD EPYC).", "r²SCAN+U single point, 14 runs (28 atoms): from 25 s (36 k-points, light settings) to 53 s (36 k-points, spin-polarised, light settings) on 4 vCPUs (Intel Xeon), summing to 10 min.", "r²SCAN+U single point, 50 runs (spin-polarised): from 8 s (28 atoms, 36 k-points, light settings) to 38 s (28 atoms, 150 k-points) on 16 vCPUs, summing to 16 min.", "r²SCAN+U relaxation, 2 runs (28 atoms, 36 k-points, spin-polarised): 28 s (5 steps) and 28 s (6 steps) on 16 vCPUs (Intel Xeon).", "r²SCAN+U single point (28 atoms, 36 k-points, spin-polarised): 4.0 min on 4 vCPUs (Intel Xeon).", "r²SCAN+U single point with band energies, 2 runs (28 atoms, 150 k-points, spin-polarised): 36 s (bands at 5 k-points) and 75 s (bands at 66 k-points) on 16 vCPUs (Intel Xeon).", "Together these used 5.8 vCPU-hours."]}}